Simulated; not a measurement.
{"formula": "Ba8Sb3PI4", "space_group": "R-3m", "property": "orbital make-up of the electronic states", "method": {"name": "r²SCAN+rVV10, with Löwdin's projections of the states", "program": "our DFT code", "known_error": "In our tests on 61 crystals, our DFT code and VASP agreed within 0.05 eV on a centre and 1 point on a share nine times in ten, but another choice of orbitals often changes a share by 10 to 60% of itself, and typically moves a centre by 0.1 eV, or by 0.3 for an early metal's d and 0.7 for a metal's p."}, "notes": ["Our DFT code projects the states on free atoms' orbitals, made orthogonal by Löwdin's method, and our own script averages over energy, so counts and shares are approximate.", "A shell's centre is the mean energy of the middle 80% of its filled states, over all its element's atoms, and its marks are the means around their 10% and 90% points. Its count includes its share of the bonds, so a formally empty shell has one too.", "Energies are from the valence-band top, and states are counted down to −17 eV. A shell may have gaps between its marks, so its centre is a mean and needn't be a level. Weight in a distant band can pull a mark far out, and the centre too.", "The shares of the highest filled and the lowest empty state are means over any states that are degenerate with them. Those within 0.3 eV can differ, since a flatter band nearby can outweigh that state.", "The rest of the states lies in shells that aren't named, such as most elements' outer s, or in no orbital, as between the atoms. Most metals' empty p shells aren't projected on, so their neighbours' counts and shares take in part of that weight.", "The empty d shell of Ba is projected on for the shares, and not for the counts.", "The d shell of Ba is wide enough to take in part of the neighbours' states, so its weight in the filled states can be too high.", "These states are calculated without spin–orbit coupling, which would split Ba 5p, I 5p and Sb 5p.", "The remaining notes are on the crystal's structure and ground state.", "Without spin–orbit coupling, a narrow gap in r²SCAN+rVV10 of a compound of Sb, Te, Hg or Tl can be too wide as well as too narrow.", "With spin–orbit coupling a gap in r²SCAN+rVV10 is usually too narrow, so it needn't be nearer the real one than the gap without."], "structure": {"cell": {"a": 9.94, "c": 24.642}, "sites": [["Ba", "6c", 0, 0, 0.2398], ["Ba", "18h", 0.1603, 0.8397, 0.5706], ["Sb", "9d", 0.5, 0, 0.5], ["P", "3b", 0, 0, 0.5], ["I", "3a", 0, 0, 0], ["I", "9e", 0.5, 0, 0]], "relaxed_in": "r²SCAN+rVV10", "starting_structure": "a calculated one from the Alexandria database"}, "values": {"filled_shells": {"Ba 5p": {"electrons_per_atom": 6.0, "centre_eV": -13.24, "lower_mark_eV": -13.5, "upper_mark_eV": -13.0}, "Sb 5s": {"electrons_per_atom": 1.8, "centre_eV": -7.29, "lower_mark_eV": -7.9, "upper_mark_eV": -7.2}, "Sb 5p": {"electrons_per_atom": 5.0, "centre_eV": -0.47, "lower_mark_eV": -1.1, "upper_mark_eV": -0.1}, "P 3p": {"electrons_per_atom": 5.0, "centre_eV": -0.61, "lower_mark_eV": -0.9, "upper_mark_eV": -0.3}, "I 5p": {"electrons_per_atom": 5.7, "centre_eV": -3.76, "lower_mark_eV": -4.1, "upper_mark_eV": -3.3}}, "shares_within_0.3_eV_of_the_valence_band_top_percent": {"Sb 5p": 62, "Ba 5d": 28, "P 3p": 6, "I 5p": 1, "the rest": 3}, "shares_within_0.3_eV_of_the_conduction_band_bottom_percent": {"Ba 5d": 93, "Sb 5p": 1, "I 5p": 1, "the rest": 5}, "shares_of_the_highest_filled_state_percent": {"Sb 5p": 68, "Ba 5d": 26, "I 5p": 3, "P 3p": 1, "the rest": 2}, "shares_of_the_lowest_empty_state_percent": {"Ba 5d": 95, "the rest": 5}}, "ground_state": {"method": "r²SCAN+rVV10", "program": "our DFT code", "energy_above_hull_meV_per_atom": 10, "magnetic_order": "none"}, "notes_on_the_results": {"notes": ["The highest energy at which Ba 5p holds most of the states is −12.86 eV, and the next band begins 4.90 eV above that."]}, "run_times": {"this_property": ["Our DFT code, r²SCAN+rVV10 single point with density of states, 2 runs (16 atoms, 3×3×3 k-mesh, 7×7×7 k-mesh for the density of states): 38 to 62 s each on 16 vCPUs (Intel Xeon).", "Of these, the runs added for the analysis of the shells (methods run: r²SCAN+rVV10) used 10 vCPU-minutes.", "Of these, the runs added for the analysis of the band edges (methods run: r²SCAN+rVV10) used 17 vCPU-minutes.", "A calculation may also rest on runs that weren't added for it."]}}